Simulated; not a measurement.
{"formula": "Sc6Rh2Sn", "space_group": "Immm", "property": "relaxed structure and formation energy", "method": {"name": "r²SCAN", "program": "dft", "known_error": "On alloys and other crystals with few anions or none in our tests, it missed measured formation enthalpies by 0.05 eV per atom and volumes by 1.5% on average. Its competing phases and elements may have used any of our builds. Put on one zero, their energies agreed within 0.13 meV per atom in nine of ten, but about one magnetic run in fifty ended in another state."}, "notes": ["A learned potential took the relaxation's first steps, and DFT finished it. No distortion of lower symmetry was looked for, except any that an order of spins or orbitals brings, so the crystal may be unstable against one.", "The values with spin–orbit coupling rest on a further run, with no atom moved. All the others leave it out.", "The hull is built from a list of measured and predicted phases of these elements, in the same method. Most of those were relaxed by a learned potential and then loosely by DFT, which in a few left the potential's cell as it was.", "In our tests the cohesive energies of 22 transition metals missed by 0.4 eV per atom on average, and a compound carries its elements' errors in proportion.", "The states at the Fermi level are averaged over about 0.1 eV.", "A label such as Sc1 counts that element's sites, in the structure's order.", "The formation energy is relative to hcp Sc (ferromagnetic in r²SCAN, unlike the real metal; the moments lower that metal by about 40 meV per Sc atom), fcc Rh and grey Sn.", "Our list of phases has no other structure of this formula, so none was compared.", "r²SCAN puts grey tin, the reference for Sn, about 0.1 eV per atom too far below white tin, the metal (against the real difference in Mehl et al., arXiv:2010.07168). So a metal's formation energy can be about 0.1 eV too high for each Sn atom, as our fit to measured intermetallics also finds, with a wide scatter. That changes its energy above the hull only where elemental Sn is a competing phase."], "values": {"formation_energy_eV_per_atom": -0.689, "energy_above_hull_meV_per_atom": 35, "cohesive_energy_eV_per_atom": 4.95, "band_gap_eV": 0.0, "states_at_fermi_level_per_eV_per_atom": 0.73, "unenhanced_sommerfeld_coefficient_mJ_per_K2_per_mol_of_atoms": 1.73, "density_g_per_cm3": 5.14, "volume_Å3_per_atom": 21.31, "magnetic_order": "none", "formation_energy_with_spin_orbit_eV_per_atom": -0.688, "band_gap_with_spin_orbit_eV": 0.0, "states_at_fermi_level_with_spin_orbit_per_eV_per_atom": 0.74, "dimensions_of_bonding": 3, "is_polar": false, "nearest_neighbours_Å": {"Sc–Rh": 2.54, "Sc–Sn": 2.96}, "neighbours": {"Sc1": "2 Rh at 2.56 and 2.88 Å, 2 Sn at 2.96 and 3.15 Å and 8 Sc at 3.21 to 3.44 Å", "Sc2": "3 Rh (1 at 2.54 and 2 at 2.82 Å), 1 Sn at 3.15 Å and 10 Sc at 3.21 to 3.58 Å", "Sc3": "3 Rh (2 at 2.83 and 1 at 2.90 Å), 2 Sn at 3.05 and 3.39 Å and 9 Sc at 3.29 to 3.58 Å", "Rh1": "8 Sc (2 at 2.56, 4 at 2.82 and 2 at 2.90 Å), 1 Rh at 2.93 Å and 1 Sn at 3.02 Å", "Rh2": "8 Sc (2 at 2.54, 4 at 2.83 and 2 at 2.88 Å) and 1 Rh at 2.64 Å", "Sn1": "12 Sc (8 at 3.15 and 4 at 3.39 Å) [icosahedron]", "Sn2": "8 Sc (4 at 2.96 and 4 at 3.05 Å) and 2 Rh at 3.02 Å"}, "lowest_mixture_of_other_formulas": [{"formula": "Sc50Rh13Sn3", "space_group": "Fm-3", "share_of_atoms": 0.535, "formation_energy_eV_per_atom": -0.558, "structure_is_by_analogy": true}, {"formula": "ScRh", "space_group": "Pm-3m", "share_of_atoms": 0.234, "formation_energy_eV_per_atom": -1.075, "structure_is_from": "the Materials Project"}, {"formula": "Sc5Sn3", "space_group": "P6_3/mcm", "share_of_atoms": 0.232, "formation_energy_eV_per_atom": -0.753, "structure_is_from": "the Materials Project"}], "energy_above_that_mixture_meV_per_atom": 35}, "structure": {"cell": {"a": 8.867, "b": 8.969, "c": 9.648}, "sites": [["Sc", "8l", 0, 0.2912, 0.2371], ["Sc", "8m", 0.1972, 0, 0.1717], ["Sc", "8n", 0.2886, 0.3149, 0], ["Rh", "4g", 0, 0.1632, 0], ["Rh", "4i", 0, 0, 0.3632], ["Sn", "2b", 0, 0.5, 0.5], ["Sn", "2d", 0.5, 0, 0.5]], "relaxed_in": "r²SCAN", "before_relaxation": {"source": "a calculated one from the Alexandria database", "space_group": "Immm", "cell": {"a": 8.87, "b": 8.94, "c": 9.717}, "sites": [["Sc", "8l", 0, 0.2918, 0.2387], ["Sc", "8m", 0.2, 0, 0.172], ["Sc", "8n", 0.2887, 0.3146, 0], ["Rh", "4g", 0, 0.163, 0], ["Rh", "4i", 0, 0, 0.3621], ["Sn", "2b", 0, 0.5, 0.5], ["Sn", "2d", 0.5, 0, 0.5]]}}, "notes_on_the_results": {"notes": ["The relaxed crystal is itself among the listed phases, one from Alexandria.", "No lower state came from starting with parallel or opposed spins."]}, "run_times": {"relaxation_and_ground_state": ["The learned potential PET-MAD, first guess at the structure, which DFT may not use (18 atoms): 18 s on 4 vCPUs (AMD EPYC).", "r²SCAN single point, 4 runs (18 atoms): from 19 s (5×5×5 k-mesh, light settings) to 66 s (3×3×3 k-mesh, spin-polarised) on 4 vCPUs, summing to 2.4 min.", "r²SCAN single point, 9 runs (spin-polarised, light settings): from 16 s (18 atoms, 5×5×5 k-mesh) to 65 s (36 atoms, 64 k-points) on 16 vCPUs (AMD EPYC), summing to 4.8 min.", "r²SCAN relaxation (18 atoms, 108 k-points, 5 steps): 35 s on 4 vCPUs (AMD EPYC 9R45).", "r²SCAN single point with band energies (18 atoms, 5×5×5 k-mesh, bands at 102 k-points): 17 s on 16 vCPUs (AMD EPYC).", "r²SCAN single point with density of states (18 atoms, 4×4×4 k-mesh, 8×8×8 k-mesh for the density of states): 45 s on 4 vCPUs (Intel Xeon Platinum 8488C).", "r²SCAN+SOC single point with density of states (18 atoms, 4×4×4 k-mesh, 8×8×8 k-mesh for the density of states): 5 s on one H100 GPU.", "Together these used 97 vCPU-minutes and 5 s of an H100."]}}